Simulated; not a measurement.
{"formula": "AgAu4Zn7", "space_group": "P-1", "property": "orbital make-up of the electronic states", "method": {"name": "r²SCAN, with Löwdin's projections of the states", "program": "our DFT code", "known_error": "In our tests on 61 crystals, our DFT code and VASP agreed within 0.05 eV on a centre and 1 point on a share nine times in ten, but another choice of orbitals often changes a share by 10 to 60% of itself, and typically moves a centre by 0.1 eV, or by 0.3 for an early metal's d and 0.7 for a metal's p."}, "notes": ["Our DFT code projects the states on free atoms' orbitals, made orthogonal by Löwdin's method, and our own script averages over energy, so counts and shares are approximate.", "A shell's centre is the mean energy of the middle 80% of its filled states, over all its element's atoms, and its marks are the means around their 10% and 90% points. Its count includes its share of the bonds, so a formally empty shell has one too.", "In our tests against measurement (in arXiv:1505.05245 and arXiv:2007.11150), r²SCAN put the d states of Zn and Cd 1.6 to 3.2 eV too high.", "Energies are from the Fermi level, and states are counted down to −12 eV, or −17 for Zn 3d. A shell may have gaps between its marks, so its centre is a mean and needn't be a level. Weight in a distant band can pull a mark far out, and the centre too.", "Densities of states are of both spins, and are converged to about 5%, except beside narrow peaks and in dips. Those at the Fermi level are averaged over about 0.1 eV, so beside a steep edge they take in its tail.", "These states are calculated without spin–orbit coupling, which would split Au 5d."], "caution": "Some of these results are doubtful; see the notes after them.", "structure": {"cell": {"a": 4.933, "b": 5.08, "c": 7.93, "alpha": 95.5, "beta": 96.5, "gamma": 96.98}, "sites": [["Ag", "1a", 0, 0, 0], ["Au", "2i", 0.1622, 0.4296, 0.6623], ["Au", "2i", 0.3699, 0.8105, 0.2325], ["Zn", "1c", 0, 0.5, 0], ["Zn", "2i", 0.2352, 0.9109, 0.5509], ["Zn", "2i", 0.2709, 0.312, 0.3413], ["Zn", "2i", 0.4632, 0.7416, 0.914]], "relaxed_in": "r²SCAN", "starting_structure": "a calculated one from the Alexandria database"}, "values": {"filled_shells": {"Ag 4d": {"electrons_per_atom": 9.9, "centre_eV": -5.17, "lower_mark_eV": -6.8, "upper_mark_eV": -4.0}, "Au 5d": {"electrons_per_atom": 9.8, "centre_eV": -5.08, "lower_mark_eV": -7.0, "upper_mark_eV": -3.6}, "Zn 3d": {"electrons_per_atom": 10.0, "centre_eV": -7.78, "lower_mark_eV": -8.3, "upper_mark_eV": -6.9}}, "states_at_the_fermi_level_per_eV_per_atom": 0.22, "mean_states_per_eV_per_atom_in_ranges_from_the_fermi_level": {"−1.5 to 0 eV": 0.28, "−0.3 to 0 eV": 0.24, "0 to 0.3 eV": 0.23, "0 to 1.5 eV": 0.22}, "shares_at_the_fermi_level_percent": {"Au 5d": 7, "Zn 3d": 1, "Ag 4d": 1, "the rest": 91}, "states_at_the_fermi_level_per_eV_per_atom_of_its_element": {"Ag 4d": 0.03, "Au 5d": 0.048, "Zn 3d": 0.004}}, "ground_state": {"method": "r²SCAN", "program": "our DFT code", "energy_above_hull_meV_per_atom": 62, "magnetic_order": "none"}, "notes_on_the_results": {"notes": ["Within 1.5 eV of the Fermi level the density of states, per eV and atom and averaged over about 0.1 eV, is highest (0.30) at −0.70 eV. Within 1.5 eV of the Fermi level it is lowest (0.20) at +0.95 eV.", "The rest of the states lies in shells that aren't named, such as most elements' outer s, or in no orbital, as between the atoms. At the Fermi level it is so large that the named shells are a poor description. Most metals' empty p shells aren't projected on, so their neighbours' counts and shares take in part of that weight."]}, "run_times": {"this_property": ["Our DFT code, r²SCAN single point with density of states (12 atoms, 280 k-points, 1,638-point k-mesh for the density of states): 83 s on 16 vCPUs (AMD EPYC)."]}}